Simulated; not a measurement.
{"formula": "Cs2LiGaF6", "space_group": "P-3m1", "property": "orbital make-up of the electronic states", "method": {"name": "r²SCAN, with Löwdin's projections of the states", "program": "our DFT code", "known_error": "In our tests on 61 crystals, our DFT code and VASP agreed within 0.05 eV on a centre and 1 point on a share nine times in ten, but another choice of orbitals often changes a share by 10 to 60% of itself, and typically moves a centre by 0.1 eV, or by 0.3 for an early metal's d and 0.7 for a metal's p."}, "notes": ["Our DFT code projects the states on free atoms' orbitals, made orthogonal by Löwdin's method, and our own script averages over energy, so counts and shares are approximate.", "A shell's centre is the mean energy of the middle 80% of its filled states, over all its element's atoms, and its marks are the means around their 10% and 90% points. Its count includes its share of the bonds, so a formally empty shell has one too.", "What a shell has below the lowest energy that is counted, as in the 2s bands of N, O and F, is left out, so its count can be short.", "Energies are from the valence-band top, and states are counted down to −12 eV, or −17 for Cs 5p and Ga 4s. A shell may have gaps between its marks, so its centre is a mean and needn't be a level. Weight in a distant band can pull a mark far out, and the centre too.", "The shares of the highest filled and the lowest empty state are means over any states that are degenerate with them. Those within 0.3 eV can differ, since a flatter band nearby can outweigh that state.", "The empty d shell of Cs isn't projected on, so the other atoms' shares take in part of that weight.", "These states are calculated without spin–orbit coupling, which would split Cs 5p.", "The remaining notes are on the crystal's structure and ground state.", "The gap of a halide in r²SCAN is typically 25 to 35% too narrow, by our tests."], "caution": "Some of these results are doubtful; see the notes after them.", "values": {"filled_shells": {"Cs 5p": {"electrons_per_atom": 5.9, "centre_eV": -4.08, "lower_mark_eV": -4.4, "upper_mark_eV": -2.9}, "Ga 4s": {"electrons_per_atom": 0.4, "centre_eV": -4.33, "lower_mark_eV": -4.6, "upper_mark_eV": -3.8}, "Ga 4p": {"electrons_per_atom": 0.6, "centre_eV": -2.52, "lower_mark_eV": -4.1, "upper_mark_eV": -2.0}, "F 2p": {"electrons_per_atom": 5.7, "centre_eV": -0.96, "lower_mark_eV": -3.0, "upper_mark_eV": -0.2}}, "shares_within_0.3_eV_of_the_valence_band_top_percent": {"F 2p": 97, "the rest": 3}, "shares_within_0.3_eV_of_the_conduction_band_bottom_percent": {"Ga 4s": 15, "F 2p": 7, "the rest": 78}, "shares_of_the_highest_filled_state_percent": {"F 2p": 100}, "shares_of_the_lowest_empty_state_percent": {"Ga 4s": 13, "F 2p": 6, "the rest": 81}}, "structure": {"cell": {"a": 6.231, "c": 5.047}, "sites": [["Cs", "2d", "1/3", "2/3", 0.2276], ["Li", "1a", 0, 0, 0], ["Ga", "1b", 0, 0, 0.5], ["F", "6i", 0.1388, 0.8612, 0.731]], "relaxed_in": "r²SCAN", "starting_structure": "a measured one from the Crystallography Open Database"}, "ground_state": {"method": "r²SCAN", "program": "our DFT code", "energy_above_hull_meV_per_atom": 0, "magnetic_order": "none"}, "notes_on_the_results": {"notes": ["The highest energy at which Cs 5p holds most of the states is −3.64 eV, and the next band begins 0.80 eV above that.", "The rest of the states lies in shells that aren't named, such as most elements' outer s, or in no orbital, as between the atoms. At the conduction-band bottom it is so large that the named shells are a poor description. Most metals' empty p shells aren't projected on, so their neighbours' counts and shares take in part of that weight."]}, "run_times": {"this_property": ["Our DFT code, r²SCAN single point with density of states (10 atoms, 5×5×5 k-mesh, 11×11×11 k-mesh for the density of states): 7 s on 16 vCPUs (AMD EPYC)."]}}